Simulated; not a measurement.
{"formula": "Au2Ge2Bi", "space_group": "I4/mmm", "property": "relaxed structure and formation energy", "method": {"name": "r²SCAN", "program": "dft", "known_error": "On compounds other than oxides and halides in our tests, it missed measured formation enthalpies by 0.06 eV per atom and volumes by 1.6% on average. Its competing phases and elements may have used any of our builds. Put on one zero, their energies agreed within 0.13 meV per atom in nine of ten, but about one magnetic run in fifty ended in another state."}, "notes": ["A learned potential took the relaxation's first steps, and DFT finished it. No distortion of lower symmetry was looked for, except any that an order of spins or orbitals brings, so the crystal may be unstable against one.", "The values with spin–orbit coupling rest on a further run, with no atom moved. All the others leave it out.", "The hull is built from a list of measured and predicted phases of these elements, in the same method. Most of those were relaxed by a learned potential and then loosely by DFT, which in a few left the potential's cell as it was.", "In our tests the cohesive energies of 22 transition metals missed by 0.4 eV per atom on average, and a compound carries its elements' errors in proportion.", "Without spin–orbit coupling, which lowers free atoms of Tl, Pb, Bi and Po, the cohesive energy is too high.", "The states at the Fermi level are averaged over about 0.1 eV.", "The formation energy is relative to fcc Au, diamond Ge and rhombohedral Bi.", "Our list of phases has no other structure of this formula, so none was compared."], "structure": {"cell": {"a": 4.173, "c": 12.23}, "sites": [["Au", "4e", 0, 0, 0.3883], ["Ge", "4d", 0, 0.5, 0.25], ["Bi", "2a", 0, 0, 0]], "relaxed_in": "r²SCAN", "before_relaxation": {"source": "a calculated one from the Alexandria database", "space_group": "I4/mmm", "cell": {"a": 4.208, "c": 12.377}, "sites": [["Au", "4e", 0, 0, 0.3888], ["Ge", "4d", 0, 0.5, 0.25], ["Bi", "2a", 0, 0, 0]]}}, "values": {"formation_energy_eV_per_atom": 0.167, "energy_above_hull_meV_per_atom": 172, "cohesive_energy_eV_per_atom": 3.21, "band_gap_eV": 0.0, "states_at_fermi_level_per_eV_per_atom": 0.34, "unenhanced_sommerfeld_coefficient_mJ_per_K2_per_mol_of_atoms": 0.81, "density_g_per_cm3": 11.67, "volume_Å3_per_atom": 21.3, "magnetic_order": "none", "formation_energy_with_spin_orbit_eV_per_atom": 0.167, "band_gap_with_spin_orbit_eV": 0.0, "states_at_fermi_level_with_spin_orbit_per_eV_per_atom": 0.34, "dimensions_of_bonding": 3, "is_polar": false, "nearest_neighbours_Å": {"Au–Ge": 2.69, "Au–Bi": 3.25}, "neighbours": {"Au": "4 Ge at 2.69 Å, 1 Au at 2.73 Å and 4 Bi at 3.25 Å", "Ge": "4 Au at 2.69 Å and 4 Ge at 2.95 Å", "Bi": "8 Au at 3.25 Å"}, "shortest_distances_of_other_pairs_Å": {"Ge–Bi": 3.7}, "lowest_mixture_of_other_formulas": [{"formula": "AuBi", "space_group": "P6_3/mmc", "share_of_atoms": 0.4, "formation_energy_eV_per_atom": -0.012, "structure_is_from": "Alexandria"}, {"formula": "Ge", "share_of_atoms": 0.4}, {"formula": "Au", "share_of_atoms": 0.2}], "energy_above_that_mixture_meV_per_atom": 172}, "notes_on_the_results": {"notes": ["No lower state came from starting with parallel or opposed spins."]}, "run_times": {"relaxation_and_ground_state": ["The learned potential PET-MAD, first guess at the structure, which DFT may not use (5 atoms): 19 s on 4 vCPUs (AMD EPYC).", "r²SCAN single point, 8 runs: from 6 s (5 atoms, 288 k-points, light settings) to 29 s (10 atoms, 144 k-points, spin-polarised, light settings) on 4 vCPUs, summing to 1.9 min.", "r²SCAN single point (10 atoms, 144 k-points, spin-polarised, light settings): 6 s on 16 vCPUs (AMD EPYC).", "r²SCAN relaxation (5 atoms, 400 k-points, 4 steps): 10 s on 4 vCPUs (Intel Xeon).", "r²SCAN single point with band energies (5 atoms, 400 k-points, bands at 184 k-points): 13 s on 4 vCPUs (AMD EPYC).", "r²SCAN single point with density of states (5 atoms, 243 k-points, 1,944-point k-mesh for the density of states): 14 s on 4 vCPUs (AMD EPYC).", "r²SCAN+SOC single point with density of states (5 atoms, 243 k-points, 1,944-point k-mesh for the density of states): 9 s on 16 vCPUs (AMD EPYC).", "Together these used 15 vCPU-minutes."]}}